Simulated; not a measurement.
{"formula": "RbMnPaO5", "space_group": "Cc", "property": "refractive index and optical absorption", "method": {"name": "r²SCAN+U by independent particles, moved to HSE06's gap, without excitons, local fields, phonons or spin–orbit coupling", "program": "dft", "known_error": "We have no test on magnets, and in our tests on 54 other crystals with direct gaps over 1.2 eV, it missed the refractive index measured below the gap by 3% on average."}, "notes": ["The onsets share the error of HSE06's gap. In our tests on 44 magnetic insulators of 3d metals, HSE06 missed the measured gap, mostly an edge of absorption, by 0.7 eV on average, and was usually too wide.", "Coordinates of k are in the reciprocal axes of the conventional cell.", "The remaining notes are on the crystal's structure and ground state.", "Few compounds of Pa have been made, so a missing competing phase is likelier than usual.", "In our tests on oxides, the gap in r²SCAN with a U missed measured ones by 0.5 eV on average, and was about as often too wide as too narrow.", "r²SCAN+U can choose the wrong magnetic order, or give one to a crystal that really has none.", "With a U, an order of the d orbitals can distort a crystal far more than it really does."], "caution": "Some of these results are doubtful; see the notes after them.", "values": {"refractive_index_at_long_wavelengths": 2.05, "electronic_permittivity": 4.19, "refractive_index_at_589_nm": 2.23, "refractive_index_at_589_nm_by_polarisation": {"at 9° from c": 2.08, "along b": 2.29, "nearly perpendicular to the bc plane": 2.31}, "birefringence_at_long_wavelengths": 0.133, "birefringence_at_589_nm": 0.233, "abbe_number": null, "onset_of_direct_absorption_at_1_per_μm_eV": 2.32, "onset_above_band_gap_eV": 0.12, "onset_of_direct_absorption_at_10_per_μm_eV": 2.42, "direct_absorption_at_589_nm_per_μm": 0, "efficiency_of_an_ideal_solar_cell_0.5_μm_thick_by_direct_absorption_percent": 15.1}, "structure": {"cell": {"a": 7.616, "b": 10.145, "c": 7.977, "beta": 117.64}, "sites": [["Rb", "4a", 0, 0.1658, 0], ["Mn", "4a", 0.0082, 0.189, 0.4979], ["Pa", "4a", 0.0055, 0.4977, 0.7409], ["O", "4a", 0.013, 0.4311, 0.9949], ["O", "4a", 0.0795, 0.2985, 0.3693], ["O", "4a", 0.2037, 0.069, 0.6199], ["O", "4a", 0.3169, 0.4202, 0.8582], ["O", "4a", 0.4155, 0.1958, 0.1133]], "relaxed_in": "r²SCAN+U (U = 1.7 eV on Mn)", "starting_structure": "a calculated one from the Alexandria database"}, "ground_state": {"method": "r²SCAN+U", "program": "dft", "energy_above_hull_meV_per_atom": 203, "magnetic_order": "ferromagnetic"}, "notes_on_the_results": {"notes": ["Every transition is moved up by 1.33 eV, which makes the least direct gap 2.30 eV, as in HSE06. The band gap in HSE06 is 2.21 eV, and without phonons nothing is absorbed between the two.", "The transition across r²SCAN+U's least direct gap, at a point near k = (0, 0.44, 0), is weak: its Kane energy 2|p|²/m is 0.03 eV, as a mean over polarisations. No transition at that point up to 3.0 eV higher has a mean Kane energy of 1 eV.", "The polarisations' onsets lie close together: their spread, from where one reaches 1 per μm to where all do, is 0.06 eV.", "Up to 9 eV, the mean ε₂, smoothed by 0.1 eV, has peaks of 1.4 at 2.5 eV, 1.4 at 3.2 eV and 4.6 at 5.7 eV.", "The mean index rises by 0.0170 from 656 to 486 nm, for an Abbe number of 72.5, which doesn't count, since the crystal absorbs at or near those wavelengths.", "Sunlight (AM1.5G) offers 10.5 mA/cm² above the band gap of 2.21 eV, of which a film 500 nm thick on a mirror, with no reflection at its front, absorbs 8.6 by direct transitions. With only the radiative loss of a perfect absorber with that gap, a film's efficiency would be 15.1%. That is as uncertain as the absorption near the edge.", "The shift exceeds the gap that it corrects, so the strength of the absorption near the edge is uncertain. Where that absorption is strong, the index is uncertain too, even at long wavelengths. In a magnet one shift for all transitions is crude, and those within an ion's own shell, which colour many such crystals, are missing. If p, d or f levels of Pa form a band edge, spin–orbit coupling mixes them, which can brighten a weak or forbidden transition, though not one that parity forbids. r²SCAN+U misplaces the f levels of Pa, so the transitions from or to them are unreliable.", "The remaining notes are on the crystal's structure and ground state.", "The crystal's relaxation began in space group C2/c with 16 atoms in the primitive cell, and didn't keep that symmetry."]}, "run_times": {"this_property": ["HSE06 single point with band energies (16 atoms, 30 k-points, bands at 9 k-points, spin-polarised): 12 min on 16 vCPUs (Intel Xeon).", "r²SCAN+U single point with independent-particle optics, 2 runs (16 atoms, 180 k-points, spin-polarised): 1.9 min (1 k-point for the optics, 56 empty bands) and 13 min (90 empty bands, k·p interpolation between the k-points) on 16 vCPUs (Intel Xeon).", "Together these used 7.1 vCPU-hours."]}}